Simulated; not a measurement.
{"formula": "Sr2Ni3PtSn4", "space_group": "P-4m2", "property": "electric field gradients and quadrupole couplings", "method": {"name": "r²SCAN", "program": "our DFT code", "known_error": "These runs use's own PAW data, which differ from the ground state's."}, "notes": ["The gradients are for atoms at rest. Vzz is the tensor's principal value of largest size. A coupling is the size of eQVzz/h, for the isotope's tabulated quadrupole moment Q (Stone, IAEA, INDC(NDS)-0833, 2021). A site's number counts its element's sites in the structure's order.", "Spin–orbit coupling is left out, which can move the gradients at and beside Pt and Sn. In our tests it moved some heavy elements' by next to nothing, and Bi's in Bi₂Se₃ by over half.", "We haven't compared a gradient at Pt with measurement, so the known error doesn't cover it."], "caution": "Some of these results are doubtful; see the notes after them.", "values": {"sites": {"Sr": {"Vzz_1e21_V_per_m2": 0.69, "asymmetry": 0.81, "isotope": "87Sr", "quadrupole_coupling_size_MHz": 5.09, "highest_NQR_line_MHz": 0.801}, "Ni1": {"Vzz_1e21_V_per_m2": null}, "Ni2": {"Vzz_1e21_V_per_m2": -2.26, "asymmetry": 0.01, "isotope": "61Ni", "quadrupole_coupling_size_MHz": 8.86, "highest_NQR_line_MHz": 4.43}, "Pt": {"Vzz_1e21_V_per_m2": 6.7, "asymmetry": 0.0, "Vzz_axis": "along c"}, "Sn1": {"Vzz_1e21_V_per_m2": -13.0, "asymmetry": 0.0}, "Sn2": {"Vzz_1e21_V_per_m2": -13.1, "asymmetry": 0.0}, "Sn3": {"Vzz_1e21_V_per_m2": -1.7, "asymmetry": 0.67}}}, "structure": {"cell": {"a": 4.516, "c": 10.445}, "sites": [["Sr", "2g", 0, 0.5, 0.2455], ["Ni", "1a", 0, 0, 0], ["Ni", "2g", 0, 0.5, 0.6235], ["Pt", "1b", 0.5, 0.5, 0], ["Sn", "1c", 0.5, 0.5, 0.5], ["Sn", "1d", 0, 0, 0.5], ["Sn", "2g", 0, 0.5, 0.8701]], "relaxed_in": "r²SCAN", "starting_structure": "a calculated one from the Alexandria database"}, "ground_state": {"method": "r²SCAN", "program": "our DFT code", "energy_above_hull_meV_per_atom": 42, "magnetic_order": "none"}, "notes_on_the_results": {"notes": ["In 10²¹ V/m², Vzz comes out as +0.35 (asymmetry 0.00) at Ni1. That isn't given as a value, since it changes much with the k-points.", "By Löwdin's projections in our DFT code, Pt's d orbitals hold 9.10 electrons, and dxy + dx²−y² − (dxz + dyz)/2 − dz² is −0.04, with z along the axis of Vzz. These counts move charge from anions to cations, so they compare only between sites with like neighbours, and to about 0.03 electron. A positive imbalance makes Vzz more positive, but uneven p orbitals, which aren't counted, often outweigh it.", "The gradient at Pt is what is left of large parts that cancel.", "The gradient at Ni2 is less sure than the known error says. In our repeats of gradients over 0.3 × 10²¹ V/m² that passed our other checks, our DFT code's and VASP's sizes differed by over a quarter at 17 of 48 sites of Ni, against 4% of the sites of most other elements.", "At Sr, Ni2, Sn1, Sn2 and Sn3, a coarser mesh of k-points may change the gradient by up to a quarter, or by 0.04 × 10²¹ V/m² where it is small.", "Where the asymmetry is near 1, Vzz's sign and axis say little."]}, "run_times": {"this_property": ["Our DFT code, r²SCAN single point with electric field gradients (10 atoms, 1,960 k-points): 2.9 min on 4 vCPUs (Intel Xeon).", "Our DFT code, r²SCAN single point with electric field gradients on a coarser k-mesh as a check (10 atoms, 864 k-points): 1.9 min on 4 vCPUs (Intel Xeon).", "Our DFT code, r²SCAN single point (10 atoms, 432 k-points): 58 s on 4 vCPUs (AMD EPYC).", "Together these used 23 vCPU-minutes."]}}